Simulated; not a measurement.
{"formula": "BaCo3V2O8(OH)2", "space_group": "R-3m", "property": "electric field gradients and quadrupole couplings", "method": {"name": "r²SCAN+U (U = 2.3 eV on Co and 1 eV on V)", "program": "dft", "known_error": "In our tests on 74 crystals, none a known magnet or with a U, 83 quadrupole couplings lay typically 10% from the measured ones, but small ones can be far off, and in four salts with nearly degenerate d orbitals Fe's Mössbauer splittings were mostly 1.6 to 3 times too large."}, "notes": ["The gradients are for atoms at rest. Vzz is the tensor's principal value of largest size. A coupling is the size of eQVzz/h, for the isotope's tabulated quadrupole moment Q (Stone, IAEA, INDC(NDS)-0833, 2021). A site's number counts its element's sites in the structure's order.", "Our tests had no ²H. Where water or a CH₃, NH₃ or NH₄ group turns, a measured coupling is an average, and can be far smaller.", "The remaining notes are on the crystal's structure and ground state.", "In our tests on oxides, the gap in r²SCAN with a U missed measured ones by 0.5 eV on average, and was about as often too wide as too narrow.", "r²SCAN+U can choose the wrong magnetic order, or give one to a crystal that really has none."], "caution": "Some of these results are doubtful; see the notes after them.", "structure": {"cell": {"a": 5.911, "c": 21.1}, "sites": [["Ba", "3a", 0, 0, 0], ["Co", "9d", 0.5, 0, 0.5], ["V", "6c", 0, 0, 0.4134], ["O", "6c", 0, 0, 0.2126], ["O", "6c", 0, 0, 0.3345], ["O", "18h", 0.162, 0.838, 0.5612], ["H", "6c", 0, 0, 0.2596]], "relaxed_in": "r²SCAN+U (U = 2.3 eV on Co and 1 eV on V)", "starting_structure": "a measured one from the Crystallography Open Database"}, "values": {"sites": {"Ba": {"Vzz_1e21_V_per_m2": -17.4, "asymmetry": 0.0, "isotope": "137Ba", "quadrupole_coupling_size_MHz": 99.2, "highest_NQR_line_MHz": 49.6}, "Co": {"Vzz_1e21_V_per_m2": 9.94, "asymmetry": 0.31, "isotope": "59Co", "quadrupole_coupling_size_MHz": 101, "highest_NQR_line_MHz": 21.4}, "V": {"Vzz_1e21_V_per_m2": -0.51, "asymmetry": 0.16, "Vzz_axis": "along c (towards a neighbouring O)", "isotope": "51V", "quadrupole_coupling_size_MHz": 0.637, "highest_NQR_line_MHz": 0.136}, "O1": {"Vzz_1e21_V_per_m2": 8.31, "asymmetry": 0.03, "isotope": "17O", "quadrupole_coupling_size_MHz": 5.15, "highest_NQR_line_MHz": 1.54}, "O2": {"Vzz_1e21_V_per_m2": 1.86, "asymmetry": 0.02, "isotope": "17O", "quadrupole_coupling_size_MHz": 1.15, "highest_NQR_line_MHz": 0.346}, "O3": {"Vzz_1e21_V_per_m2": 3.08, "asymmetry": 0.97, "isotope": "17O", "quadrupole_coupling_size_MHz": 1.91, "highest_NQR_line_MHz": 0.506}, "H": {"Vzz_1e21_V_per_m2": 2.98, "asymmetry": 0.0, "isotope": "2H", "quadrupole_coupling_size_MHz": 0.206, "highest_NQR_line_MHz": 0.154}}}, "ground_state": {"method": "r²SCAN+U", "program": "dft", "energy_above_hull_meV_per_atom": 0, "magnetic_order": "antiferromagnetic"}, "notes_on_the_results": {"notes": ["By Löwdin's projections, V's d orbitals hold 3.25 electrons, and dxy + dx²−y² − (dxz + dyz)/2 − dz² is −0.10, with z along the axis of Vzz. These counts move charge from anions to cations, so they compare only between sites with like neighbours, and to about 0.03 electron. A positive imbalance makes Vzz more positive, but uneven p orbitals, which aren't counted, often outweigh it.", "The gradients are those of the magnetic state, whose order, uneven filling of the orbitals or slight distortion can give a site a gradient or an asymmetry that the structure's symmetry forbids. Where it makes a site's atoms differ, the largest is given. Vzz runs from +9.53 to +9.94 at Co. An NQR line leaves out the hyperfine field of that order, which would split it.", "Where the asymmetry is near 1, Vzz's sign and axis say little.", "The remaining notes are on the crystal's structure and ground state.", "The electrons with a U may settle in several states, and this is the lowest that a search found in this cell."]}, "run_times": {"this_property": ["r²SCAN+U single point with electric field gradients (36 atoms, 100 k-points, spin-polarised): 4.8 min on 16 vCPUs (AMD EPYC).", "r²SCAN+U single point (36 atoms, 100 k-points, spin-polarised): 6.3 min on 16 vCPUs (AMD EPYC).", "Together these used 3.0 vCPU-hours."]}}